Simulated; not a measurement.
{"formula": "Cu5Si2Te7", "space_group": "C2", "property": "relaxed structure and formation energy", "method": {"name": "r²SCAN+rVV10", "program": "dft"}, "notes": ["A learned potential took the relaxation's first steps, and DFT finished it. No distortion of lower symmetry was looked for, except any that an order of spins or orbitals brings, so the crystal may be unstable against one.", "The values with spin–orbit coupling rest on a further run, with no atom moved. All the others leave it out.", "The hull is built from a list of measured and predicted phases of these elements, in the same method. Most of those were relaxed by a learned potential and then loosely by DFT, which in a few left the potential's cell as it was.", "In our tests the cohesive energies of 22 transition metals missed by 0.4 eV per atom on average, and a compound carries its elements' errors in proportion.", "The states at the Fermi level are averaged over about 0.1 eV.", "A label such as Cu1 counts that element's sites, in the structure's order.", "The formation energy is relative to fcc Cu, diamond Si and trigonal Te."], "values": {"formation_energy_eV_per_atom": -0.112, "energy_above_hull_meV_per_atom": 2, "cohesive_energy_eV_per_atom": 3.53, "band_gap_eV": 0.0, "states_at_fermi_level_per_eV_per_atom": 0.32, "unenhanced_sommerfeld_coefficient_mJ_per_K2_per_mol_of_atoms": 0.76, "density_g_per_cm3": 5.92, "volume_Å3_per_atom": 25.37, "magnetic_order": "none", "formation_energy_with_spin_orbit_eV_per_atom": -0.105, "band_gap_with_spin_orbit_eV": 0.0, "states_at_fermi_level_with_spin_orbit_per_eV_per_atom": 0.3, "dimensions_of_bonding": 3, "is_polar": true, "nearest_neighbours_Å": {"Cu–Te": 2.53, "Si–Te": 2.54}, "neighbours": {"Cu1, Cu2 and Cu3": "4 Te at 2.53 to 2.55 Å [CuTe₄ tetrahedron]", "Si": "4 Te (2 at 2.54, 1 at 2.55 and 1 at 2.62 Å) [SiTe₄ tetrahedron]", "Te1": "2 Cu at 2.55 Å and 2 Si at 2.62 Å", "Te2, Te3 and Te4": "3 Cu at 2.53 to 2.55 Å and 1 Si at 2.54 to 2.55 Å"}, "lowest_mixture_of_other_formulas": [{"formula": "Cu3SiTe4", "space_group": "I-42m", "share_of_atoms": 0.926, "formation_energy_eV_per_atom": -0.115, "structure_is_from": "Alexandria"}, {"formula": "Si2Te3", "space_group": "P1", "share_of_atoms": 0.062, "formation_energy_eV_per_atom": -0.097, "structure_is_from": "our own calculations"}, {"formula": "Cu4Si", "space_group": "P2_13", "share_of_atoms": 0.012, "formation_energy_eV_per_atom": -0.088, "structure_is_from": "our own calculations"}], "energy_above_that_mixture_meV_per_atom": 2}, "structure": {"cell": {"a": 13.096, "b": 5.914, "c": 9.269, "beta": 98.3}, "sites": [["Cu", "2a", 0, 0, 0], ["Cu", "4c", 0.1429, 0.0124, 0.4323], ["Cu", "4c", 0.2126, 0.505, 0.1421], ["Si", "4c", 0.0724, 0.4945, 0.7189], ["Te", "2b", 0, 0.7571, 0.5], ["Te", "4c", 0.0728, 0.2505, 0.2138], ["Te", "4c", 0.1442, 0.7553, 0.9275], ["Te", "4c", 0.2179, 0.2586, 0.6449]], "relaxed_in": "r²SCAN+rVV10", "before_relaxation": {"source": "a guess, made by putting other elements into another crystal's structure, and relaxing or resizing it with learned potentials", "space_group": "C2", "cell": {"a": 13.218, "b": 5.926, "c": 9.347, "beta": 98.17}, "sites": [["Cu", "2a", 0, 0, 0], ["Cu", "4c", 0.1426, 0.0118, 0.4308], ["Cu", "4c", 0.2133, 0.5051, 0.1415], ["Si", "4c", 0.0728, 0.4933, 0.7189], ["Te", "2b", 0, 0.7522, 0.5], ["Te", "4c", 0.0717, 0.2532, 0.214], ["Te", "4c", 0.1437, 0.753, 0.9255], ["Te", "4c", 0.2166, 0.2585, 0.645]]}}, "notes_on_the_results": {"notes": ["Through their 4 Te, Cu1 and Cu3 each share corners with 8 Cu (Cu–Te–Cu 108 to 112°) and 4 Si. Through its 4 Te, Cu2 shares corners with 7 Cu (Cu–Te–Cu 107 to 112°) and 5 Si. Through its 4 Te, Si shares corners with 11 Cu and 1 Si (Si–Te–Si 107°).", "Another structure of this formula, one built by analogy with a form of Cu₅Si₂S₇, in space group Cc, lies 8 meV per atom above the crystal.", "The relaxed crystal is itself among the listed phases, one built by analogy with a form of Cu₅Sn₂Te₇.", "No lower state came from starting with parallel spins."], "on_the_method": {"known_error": "On compounds with a large volume per atom in our tests, it missed measured formation enthalpies by 0.06 eV per atom and volumes by 1.7% on average. Its competing phases and elements may have used any of our builds. Put on one zero, their energies agreed within 0.13 meV per atom in nine of ten, but about one magnetic run in fifty ended in another state."}}, "run_times": {"relaxation_and_ground_state": ["The learned potential PET-MAD, first guess at the structure, which DFT may not use (14 atoms): 12 s on 4 vCPUs (Intel Xeon).", "r²SCAN+rVV10 single point (14 atoms, 30 k-points, spin-polarised): 49 s on 4 vCPUs (Intel Xeon).", "r²SCAN+rVV10 single point, 4 runs (14 atoms): from 11 s (100 k-points, light settings) to 41 s (288 k-points) on 16 vCPUs (Intel Xeon), summing to 1.7 min.", "r²SCAN+rVV10 relaxation (14 atoms, 108 k-points, 5 steps): 34 s on 16 vCPUs (Intel Xeon).", "r²SCAN+rVV10 single point with band energies (14 atoms, 162 k-points, bands at 182 k-points): 71 s on 16 vCPUs (Intel Xeon).", "r²SCAN+rVV10 single point with density of states (14 atoms, 64 k-points, 512-point k-mesh for the density of states): 43 s on 16 vCPUs (Intel Xeon).", "r²SCAN+rVV10+SOC single point with density of states (14 atoms, 64 k-points, 512-point k-mesh for the density of states): 2.6 min on 16 vCPUs (Intel Xeon).", "Together these used 1.9 vCPU-hours."]}}